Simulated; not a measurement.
{"formula": "MgSnP2O7", "space_group": "P-1", "property": "spin–orbit splittings at the band edges", "method": {"name": "r²SCAN with spin–orbit coupling", "program": "dft", "known_error": "In our tests on 11 semiconductors with no atom heavier than tellurium, r²SCAN's split-off energies were typically 5% under the measured ones (in Carrier and Wei, arXiv:cond-mat/0403409), while its gaps are usually too narrow, and its spin splittings have had only one test against measurement (Sakano et al., arXiv:1205.3005)."}, "notes": ["The bands, and so the gap, were made self-consistent with spin–orbit coupling, with no atom moved.", "The crystal has an inversion, which with time reversal keeps every level twofold, so no band's spins are split.", "Coordinates of k are in the reciprocal axes of the conventional cell.", "The remaining notes are on the crystal's structure and ground state.", "The gap in r²SCAN is typically 20 to 30% too narrow, by our tests."], "caution": "The crystal's structure or ground state is in some doubt; see the notes after the results.", "structure": {"cell": {"a": 6.602, "b": 6.859, "c": 7.032, "alpha": 76.25, "beta": 64.01, "gamma": 82.27}, "sites": [["Mg", "2i", 0.1799, 0.1733, 0.3979], ["Sn", "2i", 0.383, 0.2878, 0.7761], ["P", "2i", 0.1521, 0.6463, 0.1912], ["P", "2i", 0.2842, 0.8139, 0.7167], ["O", "2i", 0.0876, 0.3315, 0.6399], ["O", "2i", 0.1106, 0.9188, 0.6328], ["O", "2i", 0.1333, 0.7136, 0.9604], ["O", "2i", 0.2467, 0.4332, 0.1937], ["O", "2i", 0.2978, 0.7959, 0.1969], ["O", "2i", 0.4148, 0.6494, 0.5914], ["O", "2i", 0.4548, 0.9454, 0.7155]], "relaxed_in": "r²SCAN", "starting_structure": "a calculated one from the Materials Project"}, "values": {"r²SCAN_gap_without_the_coupling_eV": 4.08, "r²SCAN_gap_with_the_coupling_eV": 4.04, "valence_top_at": "zone-boundary point k = (0.5, 0.5, 0.5)", "conduction_bottom_at": "zone-boundary point k = (0.5, 0.5, 0.5)", "valence_spin_splitting_meV": 0, "valence_spin_splitting_coefficient_α_eV_Å": 0, "conduction_spin_splitting_meV": 0, "conduction_spin_splitting_coefficient_α_eV_Å": 0}, "ground_state": {"method": "r²SCAN", "program": "dft", "energy_above_hull_meV_per_atom": 67, "magnetic_order": "none"}, "notes_on_the_results": {"notes": ["Without the coupling, neither edge is a threefold level that lies clear of the other bands, so no split-off energy is given.", "The remaining notes are on the crystal's structure and ground state.", "Another structure of this formula, one from the Materials Project in space group P2_1/c, lies 30 meV per atom below the crystal."]}, "run_times": {"this_property": ["r²SCAN+SOC single point with band energies (22 atoms, 36 k-points, with a search for the band edges over many further k-points): 23 s on 16 vCPUs (AMD EPYC)."]}}